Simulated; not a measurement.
{"formula": "Gd2Zn2SbAsO2", "space_group": "P4mm", "property": "refractive index and optical absorption", "method": {"name": "r²SCAN by independent particles, moved to HSE06's gap, without excitons, local fields, phonons or spin–orbit coupling", "program": "dft", "known_error": "We have no test on magnets, and in our tests on 54 other crystals with direct gaps over 1.2 eV, it missed the refractive index measured below the gap by 3% on average."}, "notes": ["In a magnet one shift for all transitions is crude, and those within an ion's own shell, which colour many such crystals, are missing. If p, d or f levels of Sb form a band edge, spin–orbit coupling mixes them, which can brighten a weak or forbidden transition, though not one that parity forbids, and can shrink the spread between polarisations. r²SCAN misplaces the f levels of Gd, so the transitions from or to them are unreliable.", "The onsets share the error of HSE06's gap. In our tests on 150 semiconductors to which it gave 1 to 4 eV, HSE06 missed the measured gap by 0.3 eV on average, and was up to about 1 eV too narrow in ionic ones.", "The remaining notes are on the crystal's structure and ground state.", "With spin–orbit coupling a gap in r²SCAN is usually too narrow, so it needn't be nearer the real one than the gap without.", "r²SCAN can choose the wrong magnetic order, or give one to a crystal that really has none."], "caution": "Some of these results are doubtful; see the notes after them.", "structure": {"cell": {"a": 4.032, "c": 9.197}, "sites": [["Gd", "1a", 0, 0, 0], ["Gd", "1b", 0.5, 0.5, 0.2382], ["Zn", "2c", 0.5, 0, 0.6411], ["Sb", "1a", 0, 0, 0.4474], ["As", "1b", 0.5, 0.5, 0.8118], ["O", "2c", 0.5, 0, 0.1196]], "relaxed_in": "r²SCAN", "starting_structure": "a calculated one from the Open Quantum Materials Database"}, "values": {"refractive_index_at_long_wavelengths": 3.17, "electronic_permittivity": 10.0, "refractive_index_at_589_nm": 3.8, "refractive_index_at_589_nm_by_polarisation": {"across c": 3.9, "along c": 3.59}, "birefringence_at_long_wavelengths": 0.135, "birefringence_at_589_nm": 0.31, "abbe_number": null, "onset_of_direct_absorption_at_1_per_μm_eV": 1.9, "onset_above_band_gap_eV": 0.7, "onset_of_direct_absorption_at_10_per_μm_eV": 2.31, "direct_absorption_at_589_nm_per_μm": 4.7, "efficiency_of_an_ideal_solar_cell_0.5_μm_thick_by_direct_absorption_percent": 19.7}, "ground_state": {"method": "r²SCAN", "program": "dft", "energy_above_hull_meV_per_atom": 7, "magnetic_order": "ferrimagnetic", "kind_of_order_is_decided_in_this_method": false}, "notes_on_the_results": {"notes": ["Every transition is moved up by 0.37 eV, which makes the least direct gap 1.23 eV, as in HSE06. The band gap in HSE06 is 1.19 eV, and without phonons nothing is absorbed between the two.", "The transition across r²SCAN's least direct gap, at Γ, is weak: its Kane energy 2|p|²/m is 0.10 eV, as a mean over polarisations (0.15 across c and 0.00 along c). That is summed over the 2 transitions within about 0.03 eV of the lowest. The first transition at that point whose mean Kane energy is 1 eV or more lies 0.88 eV higher.", "Direct absorption that is under 1 per μm, but can still matter in a thick piece, begins at the least direct gap of 1.23 eV.", "Some polarisation reaches 1 per μm at 1.75 eV, and at 2.00 eV all of them do, a spread of 0.25 eV. By axis, it is first reached at 1.75 eV across c and 2.00 eV along c.", "Up to 8 eV, the mean ε₂, smoothed by 0.1 eV, has peaks of 2.8 at 2.3 eV and 21 at 4.3 eV.", "Light of 589 nm lies above the direct gap, so the index there is the real part of a complex one, which we haven't tested and which can change fast with the wavelength. The mean index rises by 0.0876 from 656 to 486 nm, for an Abbe number of 32.0, which doesn't count, since the crystal absorbs at or near those wavelengths.", "Sunlight (AM1.5G) offers 40.3 mA/cm² above the band gap of 1.19 eV, of which a film 500 nm thick on a mirror, with no reflection at its front, absorbs 24.1. With only the radiative loss of a perfect absorber with that gap, a film's efficiency would be 19.7%.", "Spin–orbit coupling, which is left out, narrows the band gap by an estimated 0.16 eV, and may move the onsets by as much. The absorption at 589 nm could then be much stronger.", "The remaining notes are on the crystal's structure and ground state.", "The magnetic order is undecided, since the lowest states are too close to rank with confidence. Its opposed Gd moments are equal, as in an antiferromagnet, and it counts as ferrimagnetic only because no symmetry relates their sites.", "Without spin–orbit coupling, a narrow gap in r²SCAN of a compound of Sb, Te, Hg or Tl can be too wide as well as too narrow."]}, "run_times": {"this_property": ["HSE06 single point with band energies (8 atoms, 75 k-points, bands at 8 k-points, spin-polarised): 65 s on 16 vCPUs (Intel Xeon).", "PBEsol+U single point (8 atoms, 16 k-points, spin-polarised): 10 s on 4 vCPUs (Intel Xeon).", "HSE06 single point (8 atoms, 75 k-points, spin-polarised): 30 s on 16 vCPUs (Intel Xeon).", "r²SCAN single point with independent-particle optics (8 atoms, 256 k-points, 128-point k-mesh for the optics, 105 bands, k·p interpolation between the k-points, spin-polarised): 3.0 min on 4 vCPUs (Intel Xeon).", "r²SCAN single point with independent-particle optics (8 atoms, 256 k-points, 1 k-point for the optics, 36 empty bands, spin-polarised): 2.5 min on 4 vCPUs (Intel Xeon).", "Together these used 48 vCPU-minutes."]}}